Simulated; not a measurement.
{"formula": "Lu5Rh3", "space_group": "P6_3/mcm", "property": "electric field gradients and quadrupole couplings", "method": {"name": "r²SCAN", "program": "dft", "known_error": "In our tests on 74 crystals, none a known magnet or with a U, 83 quadrupole couplings lay typically 10% from the measured ones, but small ones can be far off, and in four salts with nearly degenerate d orbitals Fe's Mössbauer splittings were mostly 1.6 to 3 times too large."}, "notes": ["The gradients are for atoms at rest. Vzz is the tensor's principal value of largest size. A coupling is the size of eQVzz/h, for the isotope's tabulated quadrupole moment Q (Stone, IAEA, INDC(NDS)-0833, 2021). A site's number counts its element's sites in the structure's order.", "Spin–orbit coupling is left out, which can move the gradients at and beside Lu. In our tests it moved some heavy elements' by next to nothing, and Bi's in Bi₂Se₃ by over half.", "The gradients are those of the magnetic state, whose order, uneven filling of the orbitals or slight distortion can give a site a gradient or an asymmetry that the structure's symmetry forbids. Where it makes a site's atoms differ, the largest is given. An NQR line leaves out the hyperfine field of that order, which would split it.", "The remaining notes are on the crystal's structure and ground state.", "A real form can lie above another if it is made at high pressure or temperature. DFT can also misrank two forms, as r²SCAN puts rutile above anatase, and hcp Co above bcc."], "caution": "Some of these results are doubtful; see the notes after them.", "structure": {"cell": {"a": 8.081, "c": 6.078}, "sites": [["Lu", "4d", "1/3", "2/3", 0], ["Lu", "6g", 0.2518, 0, 0.25], ["Rh", "6g", 0.6018, 0, 0.25]], "relaxed_in": "r²SCAN", "starting_structure": "a calculated one from the Materials Project"}, "values": {"sites": {"Lu1": {"Vzz_1e21_V_per_m2": 14.5, "asymmetry": 0.0, "Vzz_axis": "along c (towards a neighbouring Lu)", "isotope": "175Lu", "quadrupole_coupling_size_MHz": 1223, "highest_NQR_line_MHz": 262}, "Lu2": {"Vzz_1e21_V_per_m2": -5.77, "asymmetry": 0.76, "Vzz_axis": "at right angles to c (towards a neighbouring Rh)", "isotope": "175Lu", "quadrupole_coupling_size_MHz": 487, "highest_NQR_line_MHz": 97.8}, "Rh": {"Vzz_1e21_V_per_m2": -7.49, "asymmetry": 0.18}}}, "ground_state": {"method": "r²SCAN", "program": "dft", "energy_above_hull_meV_per_atom": 26, "magnetic_order": "ferromagnetic", "kind_of_order_is_decided_in_this_method": false}, "notes_on_the_results": {"notes": ["At Rh, a coarser mesh of k-points may change the gradient by up to a quarter, or by 0.04 × 10²¹ V/m² where it is small.", "The remaining notes are on the crystal's structure and ground state.", "The crystal lies 26 meV per atom above another structure of this formula, one built by analogy in space group P4/ncc.", "The magnetic order is undecided, since the lowest states are too close to rank with confidence. DFT often gives a metal weak moments that the real one lacks, so this one's may not be real."]}, "run_times": {"this_property": ["r²SCAN single point with electric field gradients, 2 runs (16 atoms, spin-polarised): 93 s (288 k-points) and 2.2 min (704 k-points) on 16 vCPUs (AMD EPYC)."]}}